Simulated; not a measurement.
{"formula": "BaZnFeF7", "space_group": "P2_1/c", "property": "relaxed structure and formation energy", "method": {"name": "r²SCAN+U (U = 2.5 eV on Fe)", "program": "dft", "known_error": "On oxides and halides with a U in our tests, it missed measured formation enthalpies by 0.03 eV per atom and volumes by 1% on average. Its competing phases and elements may have used one too. Put on one zero, their energies agreed within 0.13 meV per atom in nine of ten, but about one magnetic run in fifty ended in another state."}, "notes": ["A learned potential took the relaxation's first steps, and DFT finished it. No distortion of lower symmetry was looked for, except any that an order of spins or orbitals brings, so the crystal may be unstable against one.", "The hull is built from a list of measured and predicted phases of these elements, in the same method. Most of those were relaxed by a learned potential and then loosely by DFT, which in a few left the potential's cell as it was.", "The energies of the metals with a U, and of O₂, F₂ and Cl₂, each have a shift that is fitted to measured formation enthalpies.", "In our tests on fluorides of Cr and Co, the method favoured the metal's higher valence by about 0.2 eV per metal atom, which bears on the energy above the hull.", "A label such as F1 counts that element's sites, in the structure's order.", "The formation energy is relative to bcc Ba, hcp Zn, Fe's fitted energy and F₂'s fitted energy.", "Our list of phases has no other structure of this formula, so none was compared.", "In our tests on five chlorides and bromides, the gap in r²SCAN with a U was up to 1.5 eV too narrow. We have tested no fluoride, whose gap may be several eV too narrow.", "r²SCAN+U can choose the wrong magnetic order, or give one to a crystal that really has none."], "caution": "Some of these results are doubtful; see the notes after them.", "values": {"formation_energy_eV_per_atom": -3.137, "energy_above_hull_meV_per_atom": 0, "band_gap_eV": 3.5, "gap_is_direct": true, "least_direct_gap_eV": 3.5, "density_g_per_cm3": 4.93, "volume_Å3_per_atom": 13.2, "magnetic_order": "antiferromagnetic", "kind_of_order_is_decided_in_this_method": false, "net_moment_μB_per_formula_unit": 0.0, "dimensions_of_bonding": 3, "is_polar": false, "nearest_neighbours_Å": {"Fe–F": 1.89, "Zn–F": 1.91, "Ba–F": 2.62}, "neighbours": {"Ba": "12 F at 2.62 to 3.15 Å [BaF₁₂ anticuboctahedron]", "Zn": "6 F at 1.91 to 2.18 Å [ZnF₆ octahedron, uneven bonds, angles 76 to 100°]", "Fe": "6 F at 1.89 to 2.01 Å [FeF₆ octahedron, angles 83 to 97°]", "F1, F4 and F7": "1 Fe at 1.95 to 2.01 Å, 1 Zn at 2.03 to 2.18 Å (Fe–F–Zn 99 to 130°) and 2 Ba at 2.89 to 3.15 Å", "F2": "1 Zn at 1.91 Å and 2 Ba at 2.62 and 2.64 Å", "F3 and F5": "1 Fe at 1.92 to 1.94 Å, 1 Zn at 1.99 to 2.05 Å (Fe–F–Zn 124°) and 1 Ba at 2.98 to 2.99 Å", "F6": "1 Fe at 1.89 Å and 2 Ba at 2.70 and 2.74 Å"}, "shortest_distances_of_other_pairs_Å": {"Zn–Fe": 3.15, "Ba–Zn": 3.78, "Ba–Fe": 3.82}, "lowest_mixture_of_other_formulas": [{"formula": "BaFeF5", "space_group": "P2_1/c", "share_of_atoms": 0.7, "formation_energy_eV_per_atom": -3.359, "structure_is_from": "the Materials Project"}, {"formula": "ZnF2", "space_group": "P4_2/mnm", "share_of_atoms": 0.3, "formation_energy_eV_per_atom": -2.605, "structure_is_from": "the Materials Project"}], "energy_above_that_mixture_meV_per_atom": -5}, "measured": ["Measured at 293 K: a = 5.603 Å, b = 9.971 Å, c = 9.584 Å and β = 92.80° (Holler and Babel, Zeitschrift für anorganische und allgemeine Chemie 491, 137, 1982; COD 1546018). The relaxed volume is 1.3% smaller. In the measured cell, the relaxed fractional coordinates put every atom within 0.02 Å of its measured place.", "Measured: volume 13.37 Å³/atom (293 K, diffraction)."], "structure": {"cell": {"a": 5.573, "b": 9.926, "c": 9.554, "beta": 92.85}, "sites": [["Ba", "4e", 0.2394, 0.1813, 0.0015], ["Zn", "4e", 0.2006, 0.6027, 0.8102], ["Fe", "4e", 0.3028, 0.609, 0.1877], ["F", "4e", 0.0239, 0.7095, 0.247], ["F", "4e", 0.1104, 0.5412, 0.6255], ["F", "4e", 0.1338, 0.0509, 0.6278], ["F", "4e", 0.2433, 0.6917, 0.001], ["F", "4e", 0.3864, 0.0572, 0.3783], ["F", "4e", 0.3904, 0.5404, 0.367], ["F", "4e", 0.4779, 0.7222, 0.7474]], "relaxed_in": "r²SCAN+U (U = 2.5 eV on Fe)", "before_relaxation": {"source": "a measured one from the Crystallography Open Database", "space_group": "P2_1/c", "cell": {"a": 5.603, "b": 9.971, "c": 9.584, "beta": 92.8}, "sites": [["Ba", "4e", 0.2404, 0.1806, 0.0011], ["Zn", "4e", 0.2001, 0.6015, 0.8104], ["Fe", "4e", 0.3026, 0.6092, 0.1882], ["F", "4e", 0.0253, 0.7082, 0.2474], ["F", "4e", 0.1117, 0.5417, 0.6252], ["F", "4e", 0.1348, 0.0503, 0.6292], ["F", "4e", 0.2425, 0.6902, 0.0022], ["F", "4e", 0.388, 0.0577, 0.3772], ["F", "4e", 0.3892, 0.5411, 0.367], ["F", "4e", 0.4756, 0.7223, 0.7476]]}}, "notes_on_the_results": {"notes": ["The lowest orders that were compared lie within 1 meV per magnetic atom of each other, so in this method the crystal would order only below about 10 K, if at all, unless other pairs of spins couple more strongly.", "The relaxed crystal is itself among the listed phases, one from the Materials Project, and the Materials Project or the COD lists a sample in its space group.", "The magnetic order is undecided, since the lowest states are too close to rank with confidence.", "Occupations of the d shells' natural orbitals, out of 1 for each spin, with U = 2.5 eV on Fe: Fe, majority 0.99 × 5 and minority 0.21, 0.20, 0.08 × 3.", "The band gap is direct, at the zone-boundary point k = (0.5, 0.5, 0). The conduction bands are as low at the zone-boundary point k = (0, 0.5, 0), to within 0.01 eV. Here k is in the reciprocal axes of the conventional cell."]}, "run_times": {"relaxation_and_ground_state": ["The learned potential PET-OMat, first guess at the structure, which DFT may not use (40 atoms): 11 s on 4 vCPUs (Intel Xeon).", "r²SCAN+U single point, 21 runs (spin-polarised): from 13 s (40 atoms, 20 k-points, light settings) to 95 s (40 atoms, 84 k-points) on 16 vCPUs (AMD EPYC), summing to 9.4 min.", "r²SCAN+U single point (40 atoms, 20 k-points, light settings): 20 s on 4 vCPUs (AMD EPYC).", "r²SCAN+U relaxation (40 atoms, 20 k-points, spin-polarised, 6 steps): 30 s on 16 vCPUs (AMD EPYC).", "r²SCAN+U single point with band energies, 2 runs (40 atoms, 84 k-points, spin-polarised): 2.5 min (bands at 58 k-points) and 2.9 min (bands at 76 k-points) on 16 vCPUs (AMD EPYC).", "Together these used 4.1 vCPU-hours."]}}